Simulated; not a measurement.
{"material": "Sr(111) on La₂O₃(0001) (A-type sesquioxide structure)", "family": "metal films on oxides and halides", "design": {"metal": "Sr(111)", "substrate": "La2O3(0001)"}, "interface": "Sr(111) on La₂O₃(0001) (A-type sesquioxide structure)", "metal_structure": "fcc", "model": "A clean film on a clean face, at 0 K. It is strained to a common cell with at least six of its atoms to a layer, and never to a smaller one or a multiple of that, even where the two lattices match, so it usually meets the face at many different sites. The work of adhesion is the work to part them, or twice the metal's surface energy if that is less. The contact angle follows from it by the Young–Dupré equation.", "method": "r²SCAN+rVV10 with PAW at 450 eV, in the DFT code. The learned potential PET-MAD searched for the face's reconstruction and the film's placing, and DFT relaxed the lowest that it found, with the ceramic's lower half held and the film's outer layers rigid. There is no dipole correction. The metal's surface energy is for the film's own strain, by r²SCAN+rVV10, with its own PAW datasets and a smooth cutoff centred on 300 eV. The crystal was strained in the plane as the film is, and its planes' spacing was relaxed. A slab of eight such planes, with one cell in the plane and so no room to reconstruct, was relaxed, and counted from that crystal. With no strain that method gives 0.43 J/m², against 0.43 at 450 eV in the DFT code. Each material's crystal, the ceramic's surface energy and an insulator's band edges were calculated once beforehand, and aren't among this design's timed runs. The crystals and edges are from the DFT code, and a surface energy whose method isn't given above is from the DFT code.", "check_against_measurements": {"summary": "The work of adhesion was compared with published wetting, mostly read at second hand (Harding 1970, Ogino 1973, Li 1992, Gladkikh 2015, and others). Nearly all is of liquid drops, whose works were divided by 0.78, the median ratio of the liquids' measured tensions to the calculated surface energies. On 46 pairs, changes were 0.73 J/m² off, against 0.84 for predicting none, but changes of substrate alone were no better than predicting none, and Fe, Co and Ni on silica came out about 1 J/m² too low. So the least change is supported only for a change of metal. A single contact angle, fitted to all pairs, does better, at 0.60. Pairs that reacted in the laboratory were left out, though some are allowed here, such as Ti on MgO. The angle was not scored, and the height and the barrier are unchecked. Three pairs that were found later, on Y₂O₃ and BaTiO₃, were missed by 0.4 to 0.6 J/m², and leave those figures nearly as they are. Only 16 of the listed crystals were compared, so the rest are unchecked, as are films of Sb, Bi and compounds.", "properties": {"work of adhesion": {"bar": "missed, with an error in a change of 0.73 J/m² where at most 0.45 was allowed, and 73% of signs right where 80% were needed", "least_change_taken_as_resolved": "0.8 J/m²"}}, "failed": {"a work of adhesion's change between two substrates": "an error in a change of 0.68 J/m², against a bar of 0.45 and 0.60 for predicting no change"}}, "warnings": ["A barrier below about 1 eV may be no barrier at all, since r²SCAN's Fermi level stops near its own conduction edge, which lies up to 0.8 eV below HSE06's."], "caution": "Some of these results are doubtful; see the notes after them.", "work_of_adhesion_J_per_m2": 0.63, "work_to_part_J_per_m2": 0.63, "work_to_part_before_sides_relax_J_per_m2": 1.12, "work_to_part_by_PET_MAD_J_per_m2": 0.71, "given_back_as_sides_relax_J_per_m2": {"film": 0.24, "ceramic": 0.26}, "contact_angle_degrees": 53, "metal_surface_energy_J_per_m2": 0.39, "ceramic_surface_energy_mean_of_both_faces_J_per_m2": 0.98, "first_layer_above_highest_ceramic_atom_angstrom": 2.39, "first_layer_to_nearest_ceramic_atom": {"Sr–O": {"least_angstrom": 2.4, "mean_angstrom": 2.44, "film_atoms": 7, "film_atoms_near_the_least": 7, "near_means_within_angstrom": 0.35}, "Sr–La": {"least_angstrom": 3.75, "mean_angstrom": 3.9, "film_atoms": 7, "film_atoms_near_the_least": 7, "near_means_within_angstrom": 0.35}}, "in_the_top_angstrom_of_a_cell_of_the_bare_face": "1 O and 1 La", "area_angstrom2": 120.3, "film_principal_strains": [0.0386, 0.0386], "angle_as_laid_between_film_shortest_in_plane_bond_and_face_shortest_repeat_degrees": 19.1, "k_mesh": [3, 3, 1], "electron_barrier_with_HSE06_edges_eV": 0.86, "ceramic_HSE06_gap_on_its_mesh_eV": 5.29, "barrier_range_over_the_middle_atoms_eV": 0.43, "barrier_definition": "The bulk's HSE06 conduction edge, lined up on the electrostatic potential at the slab's middle atoms, less the slab's r²SCAN+rVV10 Fermi level. The range is the span of those atoms' line-ups. That span is between single sites of a thin, relaxed slab, and isn't the mean's error. In 173 test designs the innermost atoms alone moved the mean by at most about 0.25 eV.", "bulk_HSE06_and_r2SCAN_edges_seconds_on_16_CPUs": 53, "structure_relaxed_by_PET_MAD": {"cell_angstrom": [[11.786, 0.0, 0.0], [-5.893, 10.207, 0.0], [0.0, 0.0, 34.416]], "elements": ["O", "O", "O", "O", "O", "O", "O", "O", "O", "La", "La", "La", "La", "La", "La", "La", "La", "La", "O", "O", "O", "O", "O", "O", "O", "O", "O", "La", "La", "La", "La", "La", "La", "La", "La", "La", "O", "O", "O", "O", "O", "O", "O", "O", "O", "O", "O", "O", "O", "O", "O", "O", "O", "O", "La", "La", "La", "La", "La", "La", "La", "La", "La", "O", "O", "O", "O", "O", "O", "O", "O", "O", "La", "La", "La", "La", "La", "La", "La", "La", "La", "O", "O", "O", "O", "O", "O", "O", "O", "O", "Sr", "Sr", "Sr", "Sr", "Sr", "Sr", "Sr", "Sr", "Sr", "Sr", "Sr", "Sr", "Sr", "Sr", "Sr", "Sr", "Sr", "Sr", "Sr", "Sr", "Sr", "Sr", "Sr", "Sr", "Sr", "Sr", "Sr", "Sr"], "positions_angstrom": [[0.006, 2.272, 5.5], [-1.959, 5.675, 5.5], [-3.923, 9.077, 5.5], [3.934, 2.272, 5.5], [1.97, 5.675, 5.5], [0.006, 9.077, 5.5], [7.863, 2.272, 5.5], [5.898, 5.675, 5.5], [3.934, 9.077, 5.5], [1.982, 1.147, 6.103], [0.018, 4.549, 6.103], [-1.947, 7.951, 6.103], [5.91, 1.147, 6.103], [3.946, 4.549, 6.103], [1.982, 7.951, 6.103], [9.839, 1.147, 6.103], [7.875, 4.549, 6.103], [5.91, 7.951, 6.103], [5.874, 10.192, 7.606], [9.803, 3.388, 7.606], [7.838, 6.79, 7.606], [-1.983, 10.192, 7.606], [1.945, 3.388, 7.606], [-0.019, 6.79, 7.606], [1.945, 10.192, 7.606], [5.874, 3.388, 7.606], [3.91, 6.79, 7.606], [0.004, 2.271, 9.084], [-1.96, 5.673, 9.084], [-3.925, 9.076, 9.084], [3.933, 2.271, 9.084], [1.968, 5.673, 9.084], [0.004, 9.076, 9.084], [7.861, 2.271, 9.084], [5.897, 5.673, 9.084], [3.933, 9.076, 9.084], [1.964, 1.134, 9.743], [-0.0, 4.536, 9.743], [-1.964, 7.939, 9.743], [5.893, 1.134, 9.743], [3.929, 4.536, 9.743], [1.964, 7.939, 9.743], [9.822, 1.134, 9.743], [7.857, 4.536, 9.743], [5.893, 7.939, 9.743], [0.018, 2.277, 11.547], [-1.95, 5.66, 11.585], [-3.929, 9.093, 11.579], [3.913, 2.262, 11.561], [1.951, 5.663, 11.568], [-0.002, 9.075, 11.58], [7.859, 2.273, 11.6], [5.893, 5.671, 11.655], [3.93, 9.078, 11.605], [1.957, 1.145, 12.157], [0.003, 4.523, 12.155], [-1.97, 7.938, 12.158], [5.879, 1.138, 12.172], [3.904, 4.522, 12.161], [1.956, 7.932, 12.168], [9.843, 1.154, 12.163], [7.876, 4.536, 12.158], [5.903, 7.961, 12.155], [11.788, 0.105, 13.796], [9.915, 3.34, 13.785], [7.941, 6.869, 13.703], [3.969, 0.008, 13.904], [1.996, 3.414, 13.895], [0.014, 6.842, 13.889], [7.8, -0.003, 13.9], [5.789, 3.292, 13.812], [3.786, 6.794, 13.807], [-0.002, 2.254, 15.214], [-1.966, 5.649, 15.13], [-3.949, 9.076, 15.148], [3.931, 2.287, 15.249], [1.97, 5.686, 15.225], [-0.033, 9.08, 15.255], [7.829, 2.258, 15.186], [5.914, 5.69, 15.038], [3.911, 9.06, 15.176], [1.953, 1.099, 16.132], [-0.022, 4.531, 16.093], [-2.056, 7.877, 16.116], [5.894, 1.164, 16.168], [4.024, 4.62, 16.106], [1.97, 7.958, 16.131], [9.808, 1.12, 16.122], [7.843, 4.544, 15.668], [5.889, 7.92, 15.708], [11.788, 4.47, 18.489], [9.808, 1.122, 18.523], [17.634, 1.236, 18.586], [9.517, 7.673, 18.481], [16.004, 4.823, 18.475], [7.855, 11.277, 18.553], [13.715, 7.976, 18.525], [15.843, 3.235, 22.046], [11.732, 1.944, 22.076], [19.383, 0.314, 22.085], [12.58, 6.24, 22.01], [8.175, 4.555, 21.302], [9.295, 9.242, 22.09], [16.978, 7.864, 21.509], [18.477, 2.861, 25.414], [14.267, 1.403, 25.414], [10.058, -0.056, 25.414], [15.109, 5.777, 25.414], [10.9, 4.319, 25.414], [11.742, 8.693, 25.414], [7.533, 7.235, 25.414], [13.426, 3.833, 28.916], [9.216, 2.375, 28.916], [16.793, 0.917, 28.916], [10.058, 6.749, 28.916], [17.635, 5.291, 28.916], [6.691, 9.666, 28.916], [14.267, 8.207, 28.916]]}, "structure_relaxed_by_DFT": {"cell_angstrom": [[11.786, 0.0, 0.0], [-5.893, 10.207, 0.0], [0.0, 0.0, 34.416]], "elements": ["O", "O", "O", "O", "O", "O", "O", "O", "O", "La", "La", "La", "La", "La", "La", "La", "La", "La", "O", "O", "O", "O", "O", "O", "O", "O", "O", "La", "La", "La", "La", "La", "La", "La", "La", "La", "O", "O", "O", "O", "O", "O", "O", "O", "O", "O", "O", "O", "O", "O", "O", "O", "O", "O", "La", "La", "La", "La", "La", "La", "La", "La", "La", "O", "O", "O", "O", "O", "O", "O", "O", "O", "La", "La", "La", "La", "La", "La", "La", "La", "La", "O", "O", "O", "O", "O", "O", "O", "O", "O", "Sr", "Sr", "Sr", "Sr", "Sr", "Sr", "Sr", "Sr", "Sr", "Sr", "Sr", "Sr", "Sr", "Sr", "Sr", "Sr", "Sr", "Sr", "Sr", "Sr", "Sr", "Sr", "Sr", "Sr", "Sr", "Sr", "Sr", "Sr"], "positions_angstrom": [[0.006, 2.272, 5.5], [-1.959, 5.675, 5.5], [-3.923, 9.077, 5.5], [3.934, 2.272, 5.5], [1.97, 5.675, 5.5], [0.006, 9.077, 5.5], [7.863, 2.272, 5.5], [5.898, 5.675, 5.5], [3.934, 9.077, 5.5], [1.982, 1.147, 6.103], [0.018, 4.549, 6.103], [-1.947, 7.951, 6.103], [5.91, 1.147, 6.103], [3.946, 4.549, 6.103], [1.982, 7.951, 6.103], [9.839, 1.147, 6.103], [7.875, 4.549, 6.103], [5.91, 7.951, 6.103], [5.874, 10.192, 7.606], [9.803, 3.388, 7.606], [7.838, 6.79, 7.606], [-1.983, 10.192, 7.606], [1.945, 3.388, 7.606], [-0.019, 6.79, 7.606], [1.945, 10.192, 7.606], [5.874, 3.388, 7.606], [3.91, 6.79, 7.606], [0.004, 2.271, 9.084], [-1.96, 5.673, 9.084], [-3.925, 9.076, 9.084], [3.933, 2.271, 9.084], [1.968, 5.673, 9.084], [0.004, 9.076, 9.084], [7.861, 2.271, 9.084], [5.897, 5.673, 9.084], [3.933, 9.076, 9.084], [1.964, 1.134, 9.743], [0.0, 4.536, 9.743], [-1.964, 7.939, 9.743], [5.893, 1.134, 9.743], [3.929, 4.536, 9.743], [1.964, 7.939, 9.743], [9.822, 1.134, 9.743], [7.857, 4.536, 9.743], [5.893, 7.939, 9.743], [0.028, 2.282, 11.443], [-1.943, 5.644, 11.532], [-3.94, 9.103, 11.53], [3.908, 2.241, 11.484], [1.929, 5.668, 11.488], [0.031, 9.096, 11.547], [7.842, 2.283, 11.619], [5.9, 5.679, 11.7], [3.929, 9.059, 11.62], [1.942, 1.15, 12.167], [0.003, 4.505, 12.168], [-1.958, 7.94, 12.172], [5.857, 1.153, 12.203], [3.878, 4.508, 12.195], [1.957, 7.904, 12.2], [9.88, 1.171, 12.2], [7.905, 4.56, 12.25], [5.932, 7.977, 12.26], [11.833, 0.307, 13.645], [10.125, 3.28, 13.645], [8.128, 6.971, 13.604], [3.914, -0.059, 13.827], [1.969, 3.394, 13.804], [-0.048, 6.81, 13.818], [7.796, -0.006, 13.898], [5.499, 3.23, 13.751], [3.586, 6.586, 13.745], [-0.014, 2.244, 15.191], [-1.972, 5.639, 15.111], [-3.947, 9.052, 15.118], [3.869, 2.286, 15.273], [1.928, 5.659, 15.251], [-0.109, 9.048, 15.292], [7.785, 2.178, 15.232], [5.818, 5.63, 15.045], [3.816, 9.06, 15.236], [1.928, 1.054, 16.049], [-0.052, 4.522, 16.027], [-2.082, 7.85, 16.049], [5.83, 1.126, 16.089], [3.985, 4.604, 16.063], [1.88, 7.94, 16.068], [9.781, 1.108, 16.017], [7.818, 4.442, 14.81], [5.789, 7.951, 14.849], [11.773, 4.45, 18.463], [9.764, 1.137, 18.475], [17.583, 1.219, 18.557], [9.213, 7.488, 18.396], [16.134, 4.92, 18.418], [7.802, 11.203, 18.501], [13.635, 7.989, 18.516], [15.856, 3.258, 21.935], [11.794, 1.945, 22.012], [19.461, 0.312, 22.022], [12.635, 6.23, 21.943], [8.307, 4.524, 21.305], [9.48, 9.226, 21.92], [17.074, 7.946, 21.28], [18.542, 2.835, 25.259], [14.332, 1.377, 25.259], [10.123, -0.081, 25.259], [15.174, 5.751, 25.259], [10.965, 4.293, 25.259], [11.807, 8.668, 25.259], [7.597, 7.209, 25.259], [13.49, 3.807, 28.761], [9.281, 2.349, 28.761], [16.858, 0.891, 28.761], [10.123, 6.723, 28.761], [17.7, 5.265, 28.761], [6.756, 9.64, 28.761], [14.332, 8.182, 28.761]]}, "notes_on_the_results": {"warnings": ["The first layer's atoms have moved sideways against one another by 1.3 Å in rms, so that layer has turned or rearranged under the rest of the film, and the results are for that structure. In PET-MAD this placing takes 0.71 J/m² to part, against a median of 0.67 for all 16.", "The ceramic's top, from which the height is taken, is at its highest O, and 0.32 Å above the bare face's. Of the atoms in its outer 1 Å, 7 of 9 O have risen by 0.24 to 0.32 Å, 2 of 9 La have risen by 0.10 to 0.12 Å, 2 of 9 O have sunk by 0.92 to 0.96 Å and 1 of 9 La has sunk by 0.12 Å. The rest have kept their heights within 0.1 Å.", "To fit the cell, the film's area is enlarged by over 5%. The metal's surface energy is that strained film's. The comparison with measurements used unstrained ones, so it doesn't test this one.", "The work to part, the contact angle and any cap on the work of adhesion are the strained film's too. A thick film or a drop would shed the strain, and its values would need a less strained cell."]}, "run_times": ["search of a film's placings with PET-MAD (118 atoms): 191 s on 16 vCPUs (AMD EPYC).", "r²SCAN+rVV10 relaxation of a slab, 6 runs (28 to 118 atoms): 21 to 2,620 s each on 16 vCPUs (AMD EPYC, Intel Xeon).", "r²SCAN+rVV10 levels of a slab (118 atoms): 212 s on 16 vCPUs (AMD EPYC).", "r²SCAN+rVV10 relaxation of a metal's crystal and slab, 2 runs (8 atoms): 11 to 14 s each on 16 vCPUs (AMD EPYC)."]}